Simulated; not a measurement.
{"formula": "K2PtF6", "space_group": "P-3m1", "property": "dielectric response", "method": {"name": "r²SCAN perturbation theory, at 0 K", "program": "dft", "known_error": "In our tests against measurements, in r²SCAN, electronic permittivities under 5, in transition metals' compounds, were typically 10% off (4 crystals), and static ones under 20 were 4% off (85, mostly measured at room temperature)."}, "notes": ["The indices and the reflectance, at normal incidence, hold well below the gap and above the vibrations, and the polarisability is by Clausius and Mossotti's relation. A single permittivity is a mean over directions, and the single index and the reflectance follow from the mean electronic permittivity. The principal indices are listed lowest first, and the birefringence is their spread.", "Tensors have x along a and y in the plane of a and b, and a Born tensor is that of the atom at its site's listed position, with a row for each direction of the field.", "The listed frequencies are harmonic, at Γ and transverse, with each degenerate set given once. Stability away from Γ wasn't calculated.", "The values leave out spin–orbit coupling.", "The remaining notes are on the crystal's structure and ground state.", "In our tests on compounds of Rh, Ir, Pd, Pt or Au with oxygen or a halogen, the gap in r²SCAN was typically 30 to 50% narrower than HSE06's, which may itself be too wide.", "With spin–orbit coupling a gap in r²SCAN is usually too narrow, so it needn't be nearer the real one than the gap without."], "caution": "The crystal's structure or ground state is in some doubt; see the notes after the results.", "structure": {"cell": {"a": 5.771, "c": 4.57}, "sites": [["K", "2d", "1/3", "2/3", 0.284], ["Pt", "1a", 0, 0, 0], ["F", "6i", 0.1646, 0.8354, 0.7724]], "relaxed_in": "r²SCAN", "starting_structure": "a measured one from the Crystallography Open Database"}, "values": {"static_permittivity": 5.97, "electronic_permittivity": 2.36, "ionic_permittivity": 3.62, "refractive_index": 1.53, "principal_refractive_indices": [1.507, 1.549, 1.549], "birefringence": 0.042, "reflectance_below_the_gap": 0.045, "electronic_polarisability_Å3_per_formula_unit": 9.8, "static_permittivity_tensor": [[6.06, 0, 0], [0, 6.06, 0], [0, 0, 5.8]], "electronic_permittivity_tensor": [[2.4, 0, 0], [0, 2.4, 0], [0, 0, 2.27]], "born_charges_e": [{"site": "K", "mean": 1.26, "tensor": [[1.29, 0, 0], [0, 1.29, 0], [0, 0, 1.22]]}, {"site": "Pt", "mean": 2.77, "tensor": [[2.89, 0, 0], [0, 2.89, 0], [0, 0, 2.53]]}, {"site": "F", "mean": -0.88, "tensor": [[-1.11, 0.34, 0.45], [0.34, -0.71, -0.26], [0.43, -0.25, -0.83]]}], "infrared_active_frequencies_cm-1": [103, 114, 244, 250, 277, 565, 571], "permittivity_that_each_adds": [1.0, 2.09, 0.01, 0.07, 0.07, 0.27, 0.11], "other_optical_frequencies_cm-1": [54, 94, 112, 125, 208, 230, 255, 569, 594], "highest_polar_longitudinal_frequency_cm-1": 614}, "measured": ["The measured refractive index is 1.5, for light polarised along c, on a powder (Swanson et al., NBS Circular 539, 1956).", "The measured refractive index is 1.528, for light polarised in the basal plane, on a powder (Swanson et al., NBS Circular 539, 1956).", "An index that is measured with visible or near-infrared light lies above its long-wavelength limit, and the more so the nearer the light is to the gap."], "ground_state": {"method": "r²SCAN", "program": "dft", "energy_above_hull_meV_per_atom": 0, "magnetic_order": "none"}, "notes_on_the_results": {"notes": ["Of the 3.62 that the ions add to the mean permittivity, 2.09 comes from the vibration at 114 cm⁻¹ (kinetic energy 80% K and 13% Pt) and 1.00 from that at 103 cm⁻¹ (79% K and 15% Pt). The polar vibrations' mean frequency, weighted by what each adds and taken over inverse squares, is 118 cm⁻¹.", "The lowest optical vibration's kinetic energy is 100% F, and the highest one's 100% F.", "The structure's symmetry forbids piezoelectricity.", "The remaining notes are on the crystal's structure and ground state.", "Only estimates put some other structures of this formula higher, so one may still be lower. They rest partly on a stored DFT result in the DFT code's r²SCAN+rVV10, shifted by a fit to the scale of the DFT code's r²SCAN, and partly on a structure that a learned potential relaxed, and DFT didn't."]}, "run_times": {"this_property": ["r²SCAN DFPT Γ-point phonons, permittivity and Born charges with their ground state (9 atoms, 80 k-points, further k-points of its own for the field's response): 14 s on 16 vCPUs (AMD EPYC)."]}}